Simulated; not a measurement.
{"formula": "NaBa3Si23", "space_group": "Pm-3n", "property": "plasma frequency and Fermi velocity", "method": {"name": "r²SCAN", "program": "The DFT code and BoltzTraP2 26.3.1", "known_error": "In our tests on 28 metals, its plasma frequencies missed the measured ones by 13% in the median and were mostly too high, most of all in the magnets Fe and FeSn, at 1.7 and 2.6 times the measured."}, "notes": ["BoltzTraP2 interpolated the bands from 1015 irreducible k-points. The sums over the Fermi surface are at 300 K, without spin–orbit coupling. The plasma frequency is Drude's, unscreened. All electrons are taken to have one mean free path λ, which isn't calculated. Correlations that make electrons heavier are left out."], "values": {"plasma_frequency_eV": 1.7, "rms_fermi_velocity_1e5_m_per_s": 2.43, "resistivity_times_mean_free_path_1e-16_ohm_m2": 44.4}, "structure": {"cell": {"a": 10.286}, "sites": [["Na", "2a", 0, 0, 0], ["Ba", "6c", 0.25, 0, 0.5], ["Si", "6d", 0.25, 0.5, 0], ["Si", "16i", 0.1841, 0.1841, 0.1841], ["Si", "24k", 0, 0.1209, 0.3043]], "relaxed_in": "r²SCAN", "starting_structure": "a measured one from the Crystallography Open Database"}, "ground_state": {"method": "r²SCAN", "program": "dft", "energy_above_hull_meV_per_atom": 32, "magnetic_order": "none"}, "notes_on_the_results": {"notes": ["On their own k-mesh, these sums have 0.38 states per eV and atom at the Fermi level."]}, "run_times": {"this_property": ["r²SCAN single point with band energies, 18 runs (54 atoms, 54 k-points): from 16 s (bands at 10 k-points) to 2.7 min (bands at 320 k-points) on 16 vCPUs (AMD EPYC), summing to 29 min.", "BoltzTraP2, band interpolation and Boltzmann transport, 7 runs (54 atoms): from 3 s (15 bands, 10 irreducible k-points) to 36 s (16 bands, 1,015 irreducible k-points) on 4 vCPUs (AMD EPYC), summing to 67 s.", "Together these used 7.8 vCPU-hours."]}}